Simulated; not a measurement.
{"property": "capture of carriers at a defect's level", "host": "wurtzite GaN", "formula": "GaN", "space_group": "P6_3mc", "defect": "Al on a site of Ga next to a vacancy of Ga", "symbol": "Al_Ga–v_Ga", "level": "(-1/-2)", "series": ["Capture at the levels of Al_Ga–v_Ga in wurtzite GaN", "Capture at the (-1/-2) level of Al_Ga in wurtzite GaN, alone and with a neighbouring defect", "Capture at the (-1/-2) level of v_Ga in wurtzite GaN, alone and with a neighbouring defect"], "method": "Every value is calculated by DFT, and not measured, in our plane-wave PAW DFT code. Each is under its method's name: the screened hybrid HSE06; DD-r²SCAN, which is r²SCAN with a share of 1/ε∞ = 0.184 of unscreened exact exchange; the middle-range hybrid HISS; or plain r²SCAN, whose gap is too narrow. The cell has 156 sites, on r²SCAN's lattice, with one mean-value k-point and smooth cutoffs centred on 480 eV (HSE06 and HISS) and 510 eV (DD-r²SCAN and r²SCAN). Each charge's start came from a search of many sites, shapes and spins in r²SCAN and HSE06, on an earlier build. HSE06 relaxed those starts. To find two states that a downhill path joins, one charge's structure is then given the other charge and relaxed. Each method relaxed both states at those spins, and followed each along the line through the minima, with closed shells kept unpolarised. Lower electronic states were searched for at both minima's structures, and not at the other points. The points take a looser SCF tolerance than the default, which moved a test's energy by under 0.2 meV. Where the carrier leaves its orbital on the defect, the difference of the two curves is extended as a straight line. Levels have Kumagai and Oba's correction (Phys. Rev. B 89, 195205), and count from that method's own band edges. The ions beyond the cell are added, as a second vibration that a point charge displaces, to the relaxation energies, Huang–Rhys factors, light, barriers and cross-sections. Cross-sections follow Alkauskas, Yan and Van de Walle (Phys. Rev. B 90, 075202), on each method's anharmonic curves. All take HSE06's electron–phonon coupling with the bands within 26 meV of the edge, uncorrected for the cell's charge, and a point charge's Sommerfeld factor at HSE06's harmonic mean mass. That analysis is by our own code. There is no spin–orbit coupling, dispersion term, vibrational entropy or narrowing of the gap by vibrations.", "lab_check": {"result": "This kind missed most of the marks that were set before it was compared with measurements. Only its levels passed. The figures are HSE06's, mostly for Si, Ge and GaN, and no gate oxide or silicon nitride was checked.", "levels": "Passed in HSE06 and DD-r²SCAN, and missed in the other two. 55 of 57 were found, and missed by 0.13 eV on average (10% of the gap), and by up to 0.67. DD-r²SCAN's missed by 0.13, HISS's by 0.18 and r²SCAN's by 0.28. Differences within a host missed by 0.14 eV, which is 90% of their mean size, though those over 0.2 eV had the right sign in 93% of pairs. The only three in oxides (Ga₂O₃ and ZnO) were all about 0.4 eV too shallow (34 to 71% of their depth). HSE06's gaps of GaN and AlN are 8% too narrow, and the other hybrids' 5 to 16% too wide. Oxides' gaps may be further off.", "relaxation_energies": "Missed. 20 were too large by 0.17 eV on average (53% of the measured mean), as an offset and not a factor, and the other hybrids' were larger still. In GaN about 0.07 eV of that comes from how the measured ones are defined. Changes within a host were good to 28%, and those over 0.1 eV had the right sign in 96% of pairs. Ten phonon energies were 37% too low, largely as they leave out the ions beyond the cell.", "light": "Missed. All 16 energies were too low, by 0.45 eV on average (17%; DD-r²SCAN's missed by 12% and HISS's by 11%) and by up to 1.3 in ZnO, though changes over 0.2 eV within a host all had the right sign. Ten widths in GaN were within 11% on average, but their order was unreliable.", "cross_sections": "Missed badly. 30 of 44 got a value. The 16 that release under three times their relaxation energy were off by a median factor of 10, and by up to 10⁵. The other 14 were off by a median factor of about 6,000, and by up to 10¹⁰ or more, nearly all too low, as were all 7 at attractive centres.", "barriers": "Missed. The cross-sections' own had a value for only 11, which missed by 0.02 eV on average, or as much as their size. Of the 16 classical barriers on the curves, 8 were under 0.1 eV, and the rest were 0.12 to 2.3 eV. So a high barrier or a small cross-section here doesn't show that the real capture is slow."}, "known_error": "A random sample, of 69 levels of 25 defects, was repeated in HSE06 in a cell about twice as large, at one k-point. In gaps over 2 eV the levels moved by 0.3% of the gap on average, the relaxation energies by 1.5% of their mean and the barriers by 5% of theirs. In narrower gaps those were 1.3%, 7% and 27%, the last mostly in a few cases. Cross-sections typically moved under twofold, but at worst by over 10⁵ (in Ge). By the later, fuller set of those repeats, about one in nine distances between the minima, and one in seven Huang–Rhys factors, moved by 10% or more. Searching 26 crossings in all coordinates changed their barriers by about 20% of their mean, and lowered 5 by over 0.1 eV. In a small cell, VASP's HSE06 repeated 172 sums of the two relaxation energies to 0.3% of their mean in the wider gaps, and to 0.5% in the narrower. In one more it ended in another electronic state, and was 55% higher. A barrier that rests on an extended curve is rough. Searching 61 defects again, with three times the random moves, found a lower state at 7 of their 183 stable charges (4%).", "definitions": "Q is the mass-weighted distance along the straight line from the higher charge's minimum (x = 0) to the lower's (x = 1). A charge's relaxation energy is its energy at the other's structure above its own minimum. Its phonon energy is from the cell's curvature along Q about that minimum, and its Huang–Rhys factor counts the phonons in its relaxation. A barrier on the curves is the least classical energy at which the two states meet, with the carrier at its band's edge. Tunnelling or a crossing off the line can make a real activation energy far lower, and a repulsive centre's field adds to it. Marcus's is (released − λ)²/4λ, for the mean relaxation energy λ, where the two are within twofold. A capture is inverted if it releases more than the final charge's relaxation energy. Light's energies are vertical ones, between the level and that band's edge. They're given where they lie in the gap and both charges keep the carrier on the defect, and don't show that it glows. A width is at half height, for a Gaussian. It takes one vibration along the line for all those in the cell, and so is narrower than they would give wherever soft and stiff ones both take part. A cross-section is for direct capture by many phonons alone, into one final structure, and is the coefficient over √(3kT/m), with the density-of-states mass. It leaves out capture through excited or hydrogen-like states, other vibrations, Auger capture and light, so a real one can be far larger. The carrier is taken to be in its band, though many oxides trap holes by themselves. A host's atom between the sites, with an empty site beside it, has sometimes just swung aside by about 1 Å, with its bonds whole. A small v is a vacancy.", "notes_with_values_in_HSE06_unless_they_name_another_method": ["Some of these results are doubtful; see the notes after them."], "band_gap_eV": {"HSE06": 3.21, "DD-r²SCAN": 3.69, "HISS": 4.06, "r²SCAN": 2.36}, "level_above_valence_band_eV": {"HSE06": 1.8, "DD-r²SCAN": 2.09, "HISS": 2.23, "r²SCAN": 1.34}, "distance_between_the_minima_u½Å": {"HSE06": 1.6, "DD-r²SCAN": 1.63, "HISS": 1.68, "r²SCAN": 1.35}, "longest_move_of_an_atom_Å": {"HSE06": 0.1, "DD-r²SCAN": 0.1, "HISS": 0.1, "r²SCAN": 0.08}, "part_of_each_relaxation_energy_from_ions_beyond_the_cell_eV": 0.14, "states": [{"charge": -1, "net_spin_μB": 2, "structure_in_HSE06": "One Al lies on a 4-fold site of Ga, with 4 N at 1.80 to 1.92 Å. A 4-fold site of Ga is empty, 3.18 Å from the Al.", "relaxation_energy_eV": {"HSE06": 0.53, "DD-r²SCAN": 0.58, "HISS": 0.69, "r²SCAN": 0.35}, "phonon_energy_meV": {"HSE06": 37, "DD-r²SCAN": 38, "HISS": 40, "r²SCAN": 34}, "Huang_Rhys_factor": {"HSE06": 12.0, "DD-r²SCAN": 13.0, "HISS": 15.0, "r²SCAN": 7.6}}, {"charge": -2, "net_spin_μB": 1, "structure_in_HSE06": "One Al lies on a 4-fold site of Ga, with 4 N at 1.80 to 1.92 Å. A 4-fold site of Ga is empty, 3.17 Å from the Al.", "relaxation_energy_eV": {"HSE06": 0.59, "DD-r²SCAN": 0.65, "HISS": 0.73, "r²SCAN": 0.36}, "phonon_energy_meV": {"HSE06": 40, "DD-r²SCAN": 41, "HISS": 43, "r²SCAN": 38}, "Huang_Rhys_factor": {"HSE06": 13.0, "DD-r²SCAN": 14.0, "HISS": 15.0, "r²SCAN": 7.4}}], "electron_capture": {"reaction": "Al_Ga–v_Ga(-1) + e⁻ → Al_Ga–v_Ga(-2)", "centre": "repulsive", "energy_released_eV": {"HSE06": 1.41, "DD-r²SCAN": 1.6, "HISS": 1.83, "r²SCAN": 1.02}, "barrier_rests_on_an_extended_curve_in": "HSE06, DD-r²SCAN and HISS", "barrier_on_the_curves_eV": {"HSE06": "0.3 to 0.4, by where the extension begins"}, "Marcus's_barrier_eV": {"HSE06": 0.33, "DD-r²SCAN": 0.39, "HISS": 0.44, "r²SCAN": 0.31}, "emitted_light_eV": {"HSE06": 0.83, "DD-r²SCAN": 0.95, "HISS": 1.1, "r²SCAN": 0.66}, "its_width_at_0_K_eV": {"DD-r²SCAN": 0.42, "HISS": 0.45, "r²SCAN": 0.31}, "absorbed_light_that_frees_the_carrier_eV": {"HSE06": 1.94, "DD-r²SCAN": 2.18, "HISS": 2.52, "r²SCAN": 1.37}, "direct_multiphonon_cross_section_at_300_K_cm²": {"DD-r²SCAN": 5.4e-22, "HISS": 1.5e-22, "r²SCAN": 7.2e-22}, "its_range_among_the_hybrids_in_decades": 0.6, "in_HSE06": {"coupling_eV_per_u½Å": 0.0028, "coupling_taken_at": "Al_Ga–v_Ga(-2)", "Sommerfeld_factor_at_300_K": 0.034}}, "hole_capture": {"reaction": "Al_Ga–v_Ga(-2) + h⁺ → Al_Ga–v_Ga(-1)", "centre": "attractive", "energy_released_eV": {"HSE06": 1.8, "DD-r²SCAN": 2.09, "HISS": 2.23, "r²SCAN": 1.34}, "barrier_rests_on_an_extended_curve_in": "HSE06, DD-r²SCAN, HISS and r²SCAN", "Marcus's_barrier_eV": {"HSE06": 0.7, "DD-r²SCAN": 0.89, "HISS": 0.81, "r²SCAN": 0.68}, "emitted_light_eV": {"HSE06": 1.28, "DD-r²SCAN": 1.51, "HISS": 1.54, "r²SCAN": 0.99}, "its_width_at_0_K_eV": {"HSE06": 0.34, "DD-r²SCAN": 0.38, "HISS": 0.43, "r²SCAN": 0.31}, "absorbed_light_that_frees_the_carrier_eV": {"HSE06": 2.39, "DD-r²SCAN": 2.74, "HISS": 2.96, "r²SCAN": 1.71}, "doubts_on_the_cross_section": "In HSE06 the capture releases over three times its relaxation energy, where one vibration gives far too little, and other routes usually take over. An attractive centre often captures much faster through its hydrogen-like states.", "direct_multiphonon_cross_section_at_300_K_cm²": {"HSE06": 2.5e-21, "DD-r²SCAN": 1.8e-22, "HISS": 2e-21, "r²SCAN": 9.1e-20}, "its_range_among_the_hybrids_in_decades": 1.1, "in_HSE06": {"coupling_eV_per_u½Å": 0.037, "coupling_taken_at": "Al_Ga–v_Ga(-2)", "Sommerfeld_factor_at_300_K": 23.0, "coefficient_at_300_K_cm³_per_s": 2.6e-14, "cross_section_cm²": {"150 K": 1.2e-21, "450 K": 1.1e-20}, "its_activation_energy_near_300_K_eV": 0.07}}, "agreement_between_methods": {"the_level_lies": {"in the gap's upper half": "HSE06, DD-r²SCAN, HISS and r²SCAN"}, "the_lower_barrier_on_the_curves_is": {"the electron's": "DD-r²SCAN, HISS and r²SCAN"}, "the_electron's_capture_is": {"inverted": "HSE06, DD-r²SCAN, HISS and r²SCAN"}, "the_hole's_capture_is": {"inverted": "HSE06, DD-r²SCAN, HISS and r²SCAN"}, "range_of_λ_among_the_hybrids_as_percent_of_its_mean": 25}, "atoms_in_HSE06": {"orbital_that_takes_the_carrier": "By Löwdin's projections at x = 0.5 and one k-point, which can make like atoms differ, it has 63% on N7 (mostly p), 7% on N5 (mostly p) and 5% on N1 (mostly p), and 4% on the half of the atoms that is furthest from the defect.", "bonds_and_near_distances_that_change_most_Å_from_-1_to_-2": ["N7–Ga3 1.923 → 1.844", "Ga2–N7 1.927 → 1.853", "N7–Ga1 1.927 → 1.854", "N7–N6 3.598 → 3.529", "N5–N1 3.471 → 3.535", "N5–N6 3.492 → 3.536", "Ga1–N8 1.981 → 2.019", "Ga2–N9 1.975 → 2.011", "Ga4–N10 1.961 → 1.997"], "shortest_distances_between_a_vacancy's_neighbours_Å": ["N–N 3.48 → 3.46 (3.18 in the perfect crystal)", "N–N 3.50 → 3.48 (3.18 in the perfect crystal)", "N–N 3.47 → 3.54 (3.18 in the perfect crystal)", "N–N 3.49 → 3.54 (3.18 in the perfect crystal)", "N–N 3.51 → 3.55 (3.18 in the perfect crystal)", "N–N 3.60 → 3.53 (3.18 in the perfect crystal)"], "columns": "atom | place at x = 0, in Å from the defect's middle | move to x = 1, in Å | moments at x = 0 and 1, in μB | Bader charges likewise", "nearest_atoms": ["Al1 | -0.79 1.38 -0.01 | 0.01 0.00 0.01 | 0.00 0.00 | 2.48 2.48", "N1 | 0.72 0.62 -0.64 | 0.00 0.04 -0.03 | 0.06 0.02 | -1.88 -1.90", "N2 | -2.37 0.50 -0.61 | 0.00 0.00 0.00 | 0.00 0.00 | -1.87 -1.87", "N3 | -0.83 3.20 -0.61 | -0.01 0.00 0.01 | 0.00 0.00 | -1.87 -1.87", "N4 | -0.82 1.39 1.91 | 0.00 0.00 0.00 | 0.00 0.00 | -1.87 -1.87", "N5 | 2.47 -2.38 -0.65 | 0.04 -0.02 -0.04 | 0.06 0.02 | -1.64 -1.66", "N7 | 0.78 -1.39 2.22 | -0.01 -0.01 -0.08 | 0.73 0.02 | -1.23 -1.66", "Ga1 | 0.78 0.51 2.56 | 0.00 -0.10 -0.02 | 0.02 0.00 | 1.70 1.69", "Ga2 | 2.42 -2.33 2.58 | -0.08 0.04 -0.02 | 0.02 0.00 | 1.70 1.69", "Ga3 | -0.85 -2.33 2.61 | 0.07 0.04 -0.01 | 0.03 0.00 | 1.69 1.68", "N8 | 0.78 0.47 4.54 | 0.00 0.02 0.02 | 0.03 0.00 | -1.68 -1.70", "N9 | 2.39 -2.31 4.56 | 0.01 -0.01 0.02 | 0.03 0.00 | -1.68 -1.70", "Ga4 | 0.79 -1.38 5.17 | 0.00 0.00 -0.04 | 0.01 0.00 | 1.69 1.69", "N10 | 0.78 -1.38 7.14 | 0.00 0.00 -0.01 | 0.00 0.00 | -1.69 -1.69"]}, "curves_in_HSE06": {"columns": "x | Q in u½Å | the cell's energy in eV above its own minimum, of Al_Ga–v_Ga(-1) | of Al_Ga–v_Ga(-2). Brackets mark a point that the curve leaves out, as one charge's electrons are changing their state there or before it, and a dash one that wasn't obtained.", "points": ["-2.53 | -4.06 | 2.588 | –", "-1.84 | -2.95 | 1.392 | –", "-1.20 | -1.92 | 0.597 | –", "-0.58 | -0.94 | 0.142 | (0.681)", "0.00 | 0.00 | 0.000 | (0.442)", "0.25 | 0.40 | 0.026 | 0.264", "0.50 | 0.80 | 0.102 | 0.120", "0.75 | 1.20 | 0.225 | 0.030", "1.00 | 1.60 | 0.382 | 0.000", "1.54 | 2.46 | (0.621) | 0.147", "2.08 | 3.34 | – | 0.608", "2.63 | 4.21 | – | 1.406", "3.20 | 5.13 | – | 2.605"]}, "host_crystal": {"primitive_cell_Å": ["3.1839 0.0000 0.0000", "-1.5920 2.7574 0.0000", "0.0000 0.0000 5.1846"], "supercell_matrix": [[3, -1, 1], [-2, -3, 2], [1, -2, -2]], "nearest_image_Å": 12.6, "means_over_directions_in_r²SCAN": {"optical_permittivity": 5.43, "static_permittivity": 9.95, "mean_longitudinal_optical_phonon_meV": 91}, "masses_of_one_band_and_valley_in_HSE06": {"electron": {"density_of_states": 0.2, "harmonic_mean": 0.2}, "hole": {"density_of_states": 1.4, "harmonic_mean": 0.51}}}, "notes_on_the_results": {"notes_with_values_in_HSE06_unless_they_name_another_method": ["In HSE06 the range of the electron's barrier includes an extension from a point at which two orbitals seem to mix, which tends to be too high.", "In HSE06 the carrier changes its orbital on the defect between the minima. The curves keep to one orbital, so barriers beyond that change are less sure.", "In r²SCAN the carrier moves to other atoms on the way to the conduction band, and the curves follow it. Its first orbital might give a lower barrier."]}, "run_times": ["HSE06 relaxation and search for lower electronic states in our DFT code, 3 runs (155 atoms): 21 to 29 s each on one H100.", "HSE06 in our DFT code: both charges' relaxations, the points of both curves, and the searches for lower electronic states (155 atoms): 191 s on one H100.", "HSE06 relaxation of the perfect supercell, and band edges in the primitive cell, in our DFT code (156 atoms): 19 s on one H200.", "HSE06 electron–phonon couplings with the band edges in our DFT code (155 atoms): 162 s on one H100.", "DD-r²SCAN in our DFT code: both charges' relaxations, the points of both curves, and the searches for lower electronic states (155 atoms): 233 s on one H100.", "DD-r²SCAN relaxation of the perfect supercell, and band edges in the primitive cell, in our DFT code (156 atoms): 17 s on one H200.", "HISS in our DFT code: both charges' relaxations, the points of both curves, and the searches for lower electronic states (155 atoms): 236 s on one H100.", "HISS relaxation of the perfect supercell, and band edges in the primitive cell, in our DFT code (156 atoms): 28 s on one H200.", "r²SCAN in our DFT code: both charges' relaxations, the points of both curves, and the searches for lower electronic states (155 atoms): 1,074 s on 32 vCPUs (AMD EPYC 9755).", "r²SCAN relaxation of the perfect supercell, and band edges in the primitive cell, in our DFT code (156 atoms): 12 s on one H200."]}